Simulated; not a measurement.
{"title": "Co-reactant's ligand exchange, on α-cristobalite SiO₂(101) with 4.9 single silanols per nm²: first SiH₂I₂ binds at O–H and loses I as HI; and in this step H₂O₂ replaces the grafted group's I with OOH, releasing HI", "sort": "co-reactant's ligand exchange", "process": "Steps of this sort occur in a co-reactant's half-cycle of atomic layer deposition. These molecules and this surface are one of many combinations that were calculated for comparison, and need not be a working process.", "equation": "O–SiH₂I* + H₂O₂ → O–SiH₂(OOH)* + HI", "notation": "A star marks what is bound to the surface. The atoms before a grafted atom count the surface's hydrogens that its ligands have taken, and it may be bonded to more.", "surface": "α-cristobalite SiO₂(101) with 4.9 single silanols per nm², carrying the product of O–H* + SiH₂I₂ → O–SiH₂I* + HI. Its Si atom is bonded to one O of the face's own", "molecules": ["SiH₂I₂, diiodosilane", "H₂O₂, hydrogen peroxide", "HI, hydrogen iodide"], "series": [{"series": "on α-cristobalite SiO₂(101) with 4.9 single silanols per nm²: first SiH₂L₂ binds at O–H and loses L as HL; and in this step H₂O₂ replaces the grafted group's L with OOH, releasing HL", "what_changes": "the ligand L", "here": "I"}, {"series": "on α-cristobalite SiO₂(101) with 4.9 single silanols per nm²: first SiH₂I₂ binds at O–H and loses I as HI; and in this step HY replaces the grafted group's I with Y, releasing HI", "what_changes": "the molecule HY", "here": "H₂O₂"}], "method": {"slab": "The slab was cut from the bulk crystal, with two sheets of tetrahedra. Its lowest layers are held at the bulk's places, and their cut bonds are capped with H. Its top was annealed with the learned potential PET-MAD-S 1.6, and r²SCAN+rVV10 then chose among several forms. The cell has r²SCAN+rVV10's own lattice constants. For this record DFT relaxed all but the 40 held atoms of the slab's 115 (Si₃₃H₁₇O₆₄I), in a periodic cell of 12.86 by 12.86 Å at 99° (1.63 nm²) that is 25 Å high. Any DFT that went into making the slab beforehand, as for its lattice constants, was done in our DFT code, another plane-wave PAW code.", "dft": "Plane-wave PAW DFT in VASP 6.6.1, with a cutoff of 500 eV, the Γ point alone, Gaussian smearing of 0.01 eV and a dipole correction. Each gas is one molecule in a box, at the same cutoff. The PAW datasets are VASP's H_GW, I, O_GW_new and Si, whose projectors are applied in real space on slabs. Structures were converged on r²SCAN+rVV10's own forces, to 0.03 eV/Å unless a doubt says otherwise, by our optimiser, in which a learned potential only chooses the next point. Each energy is then a single point from a fresh start, with its total moment held at a whole number. Where a closed shell on a slab had orbitals that polarise easily, or a narrow gap, a start with opposed moments was tried too, and a triplet if that won, if the gap was narrow or, in r²SCAN+rVV10, if one atom had filled and empty levels close together. A molecule with a small gap was tried at other total moments. Other methods began from r²SCAN+rVV10's moments, and on a slab kept an open shell's total. The lowest state is given, and that search can miss a lower one. The values in HSE06-D3(BJ), rev-vdW-DF2 and RPBE are such single points on r²SCAN+rVV10's structures, and not those methods' own minima or saddles. RPBE has no dispersion term, so can put a state that dispersion binds, as it does a large adsorbed molecule, far too high. Short launches in RPBE start each run, seed its spins, and print the charges of r²SCAN+rVV10's orbitals, which they then hold still. Their energies and forces, of which VASP can warn, aren't used.", "search": "Paths were searched with the potential PET-MAD (PET-MAD-S 1.6, learned from r²SCAN without spin), with D3(BJ) added. From 3 choices of reacting atoms it relaxed 224 poses with the bonds half made, tried to climb from 35 of them to saddles, and drove the bonds from 20 other starts, and found 16 paths, repeats included. The choices were of these sorts: at the grafted Si, with the molecule's hydrogen going straight to the I; at the grafted Si, with the molecule's proton passed on by an OH bonded to one Si. A second learned potential made 174 further searches for saddles and relaxed 200 poses of the adsorbed gas. The path that is given began as the second potential's proposal. 9 of the lowest paths were then tried in DFT. The record gives one that runs downhill from the gas if there is one, and otherwise the lowest, preferring those without side reactions. Each saddle has a negative curvature in DFT, and was followed down on both sides. A lower path, or another reaction altogether, may exist. Any barrier between the gas and the path's start wasn't searched for in DFT.", "zero_point_terms": "They are harmonic, from the vibrations of 12 atoms at and around the reacting bonds, with all the others held. Each is for r²SCAN+rVV10's own states, and needn't suit a method whose value is between others. DFT's are from central differences of 0.03 Å, which soften the turning of an X–H, so that a free H₂'s or HF's reads up to about 200i cm⁻¹. "}, "known_errors": ["This sort of step missed our check against measurements. Against 4 measured apparent activation energies, of silanes with silica's OH and of water with Al–CH₃, with zero-point terms added, r²SCAN+rVV10 was off by 0.27 eV on average (31% of their mean size), and too low in 2. On the same structures the error was 0.26 eV (30%) in HSE06-D3(BJ), 0.28 eV (33%) in rev-vdW-DF2, 0.48 eV (56%) in RPBE. Of 5 differences over 0.3 eV between those cases, r²SCAN+rVV10 had the right sign in 3, and was off by 0.45 eV (55%) on average. One reference was measured in supercritical CO₂, and one is our slope through two measured rates. No barrier of a metal precursor, or on a nitride, was checked. As a rough test of energies, one molecule's ligand exchanges in r²SCAN+rVV10 released this share of a whole cycle's measured heat, which includes the film's condensation: 72% for Al₂O₃. These checks, and any counts of repeated searches, are from calculations in our DFT code, another code. On our DFT code's structures for 81 cases, VASP's barriers and energies differed from that code's by a mean 0.016 eV in r²SCAN+rVV10 (1.4% of their mean size), by 0.009 eV or less in HSE06-D3(BJ) and RPBE (under 1%), and by 0.031 eV in rev-vdW-DF2 (3%). In the 38 quickest of 64 cases that were repeated whole, r²SCAN+rVV10's values differed by a median 0.013 eV (1%). But three of those searches ended with another path or site, and had values up to fourfold, or 1.5 eV, apart.", "In 97 random steps of this kind, searched with one potential, a second search with twice the tries found a path more than 0.1 eV lower, or one with no barrier, in 16, where barriers averaged 0.9 eV. Three slower ones hadn't ended, and neither search can find a mechanism that wasn't among its routes.", "In our DFT code, a finer k-mesh moved barriers and reaction energies by under 0.01 eV on average (under 1%), and by 0.17 eV at most.", "Energies are electronic ones, extrapolated to no smearing, with no zero-point, thermal or entropy terms and no spin–orbit coupling. They hold for this slab and coverage, and the slab's size wasn't varied for this case."], "reacting_bonds": {"site_and_mechanism": "at the grafted Si, with the molecule's proton passed on by an OH bonded to one Si", "bonds_to_form": ["Si112–O116", "H118–O98", "H102–I115"], "bonds_to_break": ["O116–H118", "O98–H102", "Si112–I115"]}, "outcome": "Two saddles were found on the path.", "values": [{"quantity": "barrier", "definition": "The energy of saddle 1 less that of the adsorbed complex. It's the path's largest rise from a minimum to a later saddle. The path itself starts 0.30 eV above the latter, and no barrier between those two was calculated.", "eV": {"r²SCAN+rVV10": 0.57, "HSE06-D3(BJ)": 0.73, "rev-vdW-DF2": 0.58, "RPBE": 0.9}, "agreement": "The slab's 3 methods with dispersion span 0.16 eV, or 28% of r²SCAN+rVV10's value.", "zero_point_term_to_add_eV": {"r²SCAN+rVV10": 0.01}}, {"quantity": "saddle's energy from the gas", "definition": "The energy of saddle 1 less that of the reactants apart. It's negative where the saddle lies below the gas's level.", "eV": {"r²SCAN+rVV10": -0.21, "HSE06-D3(BJ)": -0.03, "rev-vdW-DF2": -0.15, "RPBE": 0.52}, "agreement": "The slab's 3 methods with dispersion agree on the sign, and span 0.18 eV, or 86% of r²SCAN+rVV10's value. RPBE, without dispersion, has the opposite sign to r²SCAN+rVV10.", "zero_point_term_to_add_eV": {"r²SCAN+rVV10": 0.07}}, {"quantity": "reverse barrier", "definition": "The energy of saddle 1 less that of intermediate 3. It's the largest such rise on the way back from the path's end. In RPBE, another of the path's saddles or minima gives a larger value, which is the one given.", "eV": {"r²SCAN+rVV10": 0.56, "HSE06-D3(BJ)": 0.64, "rev-vdW-DF2": 0.5, "RPBE": 0.53}, "agreement": "The slab's 3 methods with dispersion span 0.14 eV, or 25% of r²SCAN+rVV10's value.", "zero_point_term_to_add_eV": {"r²SCAN+rVV10": 0.06}}, {"quantity": "adsorption energy", "definition": "The energy of the adsorbed complex less that of the reactants apart. It's negative where the gas binds, before it reacts. Only places near the reacting sites were searched.", "eV": {"r²SCAN+rVV10": -0.78, "HSE06-D3(BJ)": -0.76, "rev-vdW-DF2": -0.73, "RPBE": -0.38}, "agreement": "The slab's 3 methods with dispersion agree on the sign, and span 0.05 eV, or 6% of r²SCAN+rVV10's value. RPBE, without dispersion, has the same sign as r²SCAN+rVV10.", "zero_point_term_to_add_eV": {"r²SCAN+rVV10": 0.06}}, {"quantity": "reaction energy", "definition": "The energy of the products apart less that of the reactants apart. It's negative where the step releases energy. The surface after was relaxed from this path's end, and may not be in its lowest form.", "eV": {"r²SCAN+rVV10": -0.32, "HSE06-D3(BJ)": -0.12, "rev-vdW-DF2": -0.27, "RPBE": -0.06}, "agreement": "The slab's 3 methods with dispersion agree on the sign, and span 0.20 eV, or 62% of r²SCAN+rVV10's value. RPBE, without dispersion, has the same sign as r²SCAN+rVV10.", "zero_point_term_to_add_eV": {"r²SCAN+rVV10": -0.07}}, {"quantity": "reaction energy to the lowest product found", "definition": "The same equation's energy, to the lowest product of a separate search over sites and conformers, which a learned potential proposed and DFT relaxed. No path to that product was calculated. This case's series take this value. Its route or site, before it relaxed: at the grafted Si, with the molecule's proton passed on by an OH bonded to one Si. In it O106 is bonded to H118 and Si82; Si112 is bonded to H113, H114, O105 and O116; O116 is bonded to O117 and Si112; H118 is bonded to O106.", "eV": {"r²SCAN+rVV10": -0.44, "HSE06-D3(BJ)": -0.21, "rev-vdW-DF2": -0.39, "RPBE": -0.23}, "agreement": "The slab's 3 methods with dispersion agree on the sign, and span 0.23 eV, or 52% of r²SCAN+rVV10's value. RPBE, without dispersion, has the same sign as r²SCAN+rVV10."}, {"quantity": "reaction energy before anything leaves", "definition": "The energy of the path's end less that of the reactants apart.", "eV": {"r²SCAN+rVV10": -0.62, "HSE06-D3(BJ)": -0.51, "rev-vdW-DF2": -0.56, "RPBE": -0.01}, "agreement": "The slab's 3 methods with dispersion agree on the sign, and span 0.11 eV, or 18% of r²SCAN+rVV10's value.", "zero_point_term_to_add_eV": {"r²SCAN+rVV10": -0.04}}, {"quantity": "desorption energy of what leaves", "definition": "The energy of the products apart less that of the path's end. It includes the surface's relaxation afterwards, and no barrier to it was searched for.", "eV": {"r²SCAN+rVV10": 0.3, "HSE06-D3(BJ)": 0.4, "rev-vdW-DF2": 0.29, "RPBE": -0.05}, "agreement": "The slab's 3 methods with dispersion agree on the sign, and span 0.11 eV, or 37% of r²SCAN+rVV10's value. RPBE, without dispersion, has the opposite sign to r²SCAN+rVV10.", "zero_point_term_to_add_eV": {"r²SCAN+rVV10": -0.03}}], "rate_constants": {"about": "log₁₀ of rates in s⁻¹ over one saddle at one site, by harmonic transition-state theory. Each takes its method's energies, and r²SCAN+rVV10's quantum vibrations of the atoms that the zero-point terms cover, with those under 50 cm⁻¹ raised to that. The spread is that of the methods with dispersion. It isn't the whole error, since tunnelling, other paths, anharmonic motion and the other atoms' entropy are left out. None is given where a barrier is too low for the theory, or from a molecule that the method binds by under 3kT. They haven't been checked against measurements, and aren't rates of growth or etching.", "tables": [{"of": "From the gas over saddle 1. It's for a free site and an ideal gas at 1 Torr, and holds while adsorbed molecules mostly desorb again. None is given where they would mostly fill the site.", "rates": [{"celsius": 100, "log10_per_second": {"r²SCAN+rVV10": 2.5, "HSE06-D3(BJ)": 0.0, "rev-vdW-DF2": 1.7, "RPBE": -7.4}, "spread_in_decades": 2.5}, {"celsius": 200, "log10_per_second": {"r²SCAN+rVV10": 2.0, "HSE06-D3(BJ)": 0.0, "rev-vdW-DF2": 1.4, "RPBE": -5.8}, "spread_in_decades": 2.0}, {"celsius": 300, "log10_per_second": {"r²SCAN+rVV10": 1.7, "HSE06-D3(BJ)": 0.1, "rev-vdW-DF2": 1.2, "RPBE": -4.7}, "spread_in_decades": 1.6}, {"celsius": 400, "log10_per_second": {"r²SCAN+rVV10": 1.5, "HSE06-D3(BJ)": 0.1, "rev-vdW-DF2": 1.1, "RPBE": -4.0}, "spread_in_decades": 1.4}]}, {"of": "From the adsorbed complex over saddle 1. The molecule can desorb instead, so this doesn't rank gases by how readily they react.", "rates": [{"celsius": 100, "log10_per_second": {"r²SCAN+rVV10": 3.7, "HSE06-D3(BJ)": 1.5, "rev-vdW-DF2": 3.6, "RPBE": -0.8}, "spread_in_decades": 2.2}, {"celsius": 200, "log10_per_second": {"r²SCAN+rVV10": 5.3, "HSE06-D3(BJ)": 3.5, "rev-vdW-DF2": 5.2, "RPBE": 1.7}, "spread_in_decades": 1.8}, {"celsius": 300, "log10_per_second": {"r²SCAN+rVV10": 6.3, "HSE06-D3(BJ)": 4.8, "rev-vdW-DF2": 6.2, "RPBE": 3.3}, "spread_in_decades": 1.5}, {"celsius": 400, "log10_per_second": {"r²SCAN+rVV10": 7.0, "HSE06-D3(BJ)": 5.7, "rev-vdW-DF2": 6.9, "RPBE": 4.4}, "spread_in_decades": 1.3}]}, {"of": "Backwards from intermediate 3 over saddle 1. The molecule can desorb instead, so this doesn't rank gases by how readily they react.", "rates": [{"celsius": 100, "log10_per_second": {"r²SCAN+rVV10": 4.0, "HSE06-D3(BJ)": 3.0, "rev-vdW-DF2": 4.9, "RPBE": null}, "spread_in_decades": 1.9}, {"celsius": 200, "log10_per_second": {"r²SCAN+rVV10": 5.9, "HSE06-D3(BJ)": 5.0, "rev-vdW-DF2": 6.5, "RPBE": null}, "spread_in_decades": 1.5}, {"celsius": 300, "log10_per_second": {"r²SCAN+rVV10": 7.1, "HSE06-D3(BJ)": 6.4, "rev-vdW-DF2": 7.6, "RPBE": null}, "spread_in_decades": 1.2}, {"celsius": 400, "log10_per_second": {"r²SCAN+rVV10": 7.9, "HSE06-D3(BJ)": 7.3, "rev-vdW-DF2": 8.4, "RPBE": null}, "spread_in_decades": 1.1}]}]}, "notes": ["O116–H118 parted between intermediate 2 and intermediate 3, along a rough scan that rose by 0.01 eV at most and stayed below the highest saddle.", "Where two minima follow each other on the path, the saddle between them wasn't located. They can differ in conformation or in bonding.", "HSE06-D3(BJ)'s exact exchange is on VASP's coarser grid (PRECFOCK = Fast). "], "states": {"about": "All of these are r²SCAN+rVV10's, unless a key names another method. An atom's number is its place in the cell, and a bonded neighbour is any atom within about 1.3 times the sum of the covalent radii, which at a saddle can be a mere contact. Energies count from the surface before the step, with any arriving gas far away. An imaginary wavenumber is from DFT's curvature along a direction that the optimiser's model gave, so its size is roughly a lower limit. Stiff vibrations are the harmonic ones above 1300 cm⁻¹, of the atoms around the reacting bonds alone. A slab's gap and edges are those of the whole thin slab at its k-points, surface states and underside included, so they aren't the material's own. Where a molecule has no bound empty level, its LUMO is a state of its box. The dipole is the whole cell's, and is positive where its positive end is on top. Bader's charges are from VASP's smooth valence density, in basins that critic2 found, and in tests lay up to 0.23 e from those of our DFT code (about 6% of Si's, and 10% of H's). ", "in_order": [{"state": "the surface before the step", "is": "a minimum", "lengths_Å": {"H102–I115": 3.51, "O98–H102": 0.96, "Si112–I115": 2.47}, "stiff_vibrations_per_cm": [2262, 2278, 3838], "bonded_neighbours_Å": {"O98": "H102 0.96, Si74 1.63", "H102": "O98 0.96", "Si112": "H113 1.47, H114 1.47, O105 1.61, I115 2.47", "I115": "Si112 2.47"}, "bader_charges_e": {"O98": -1.47, "H102": 0.66, "Si112": 2.68, "I115": -0.59}, "gap_eV": {"r²SCAN+rVV10": 5.65, "HSE06-D3(BJ)": 6.28}, "band_edges_from_the_vacuum_eV": {"r²SCAN+rVV10": {"highest_filled": -7.12, "lowest_empty": -1.46}, "HSE06-D3(BJ)": {"highest_filled": -7.59, "lowest_empty": -1.31}}, "dipole_e_Å": 0.01}, {"state": "the arriving gas", "is": "a molecule of H₂O₂", "lengths_Å": {"O116–H118": 0.97}, "stiff_vibrations_per_cm": [1327, 1430, 3727, 3729], "bonded_neighbours_Å": {"O116": "H118 0.97, O117 1.45", "H118": "O116 0.97"}, "bader_charges_e": {"O116": -0.61, "H118": 0.61}, "homo_lumo_gap_eV": {"r²SCAN+rVV10": 5.93, "HSE06-D3(BJ)": 7.35}}, {"state": "the adsorbed complex", "is": "a minimum off the path, the lowest that was found with the gas whole, which may lie at another site", "energy_eV": -0.78, "lengths_Å": {"O116–H118": 0.97, "H119–O100": 1.75, "O116–H103": 1.84}, "stiff_vibrations_per_cm": [1324, 1502, 2255, 2266, 3333, 3712, 3838], "bonded_neighbours_Å": {"O100": "H104 0.97, Si76 1.64", "H103": "O99 0.98", "O116": "H118 0.97, O117 1.45", "H118": "O116 0.97", "H119": "O117 0.99"}, "bader_charges_e": {"O100": -1.48, "H103": 0.67, "O116": -0.67, "H118": 0.65, "H119": 0.67, "sum over the atoms from the gas": 0.0}, "gap_eV": {"r²SCAN+rVV10": 5.79, "HSE06-D3(BJ)": 6.57}, "dipole_e_Å": 0.34}, {"state": "the path's start", "is": "a minimum", "energy_eV": -0.48, "lengths_Å": {"Si112–O116": 6.19, "H118–O98": 4.61, "H102–I115": 4.44, "O116–H118": 0.98, "O98–H102": 0.96, "Si112–I115": 2.47}}, {"state": "intermediate 1", "is": "a minimum", "energy_eV": -0.5, "lengths_Å": {"Si112–O116": 3.08, "H118–O98": 1.87, "H102–I115": 3.51, "O116–H118": 0.98, "O98–H102": 0.96, "Si112–I115": 2.47}}, {"state": "saddle 1", "is": "a saddle", "energy_eV": -0.21, "lengths_Å": {"Si112–O116": 1.89, "H118–O98": 1.6, "H102–I115": 3.04, "O116–H118": 1.02, "O98–H102": 0.97, "Si112–I115": 2.8}, "angles_deg": {"H118–O116–Si112": 116, "I115–Si112–O116": 75, "O116–H118–O98": 174, "H102–O98–H118": 103, "O98–H102–I115": 114, "Si112–I115–H102": 87}, "stiff_vibrations_per_cm": [1406, 1463, 2185, 2216, 2878, 3346, 3716], "bonded_neighbours_Å": {"O98": "H102 0.97, Si74 1.65", "H102": "O98 0.97", "Si112": "H114 1.48, H113 1.49, O105 1.63, O116 1.89, I115 2.80", "I115": "Si112 2.80", "O116": "H118 1.02, O117 1.48, Si112 1.89", "H118": "O116 1.02"}, "bader_charges_e": {"O98": -1.47, "H102": 0.68, "Si112": 2.78, "I115": -0.55, "O116": -0.86, "H118": 0.69}, "gap_eV": {"r²SCAN+rVV10": 3.79, "HSE06-D3(BJ)": 4.79}, "dipole_e_Å": -0.49}, {"state": "intermediate 2", "is": "a minimum", "energy_eV": -0.3, "lengths_Å": {"Si112–O116": 1.77, "H118–O98": 1.46, "H102–I115": 2.48, "O116–H118": 1.06, "O98–H102": 0.99, "Si112–I115": 3.29}}, {"state": "intermediate 3", "is": "a minimum", "energy_eV": -0.77, "lengths_Å": {"Si112–O116": 1.69, "H118–O98": 1.04, "H102–I115": 2.06, "O116–H118": 1.47, "O98–H102": 1.09, "Si112–I115": 5.6}, "stiff_vibrations_per_cm": [1473, 1484, 1743, 2281, 2295, 2510, 3406], "bonded_neighbours_Å": {"O98": "H118 1.04, H102 1.09, Si74 1.68", "H102": "O98 1.09, I115 2.06", "Si112": "H114 1.47, H113 1.47, O105 1.61, O116 1.69", "I115": "H102 2.06", "O116": "O117 1.46, Si112 1.69", "H118": "O98 1.04"}, "bader_charges_e": {"O98": -1.45, "H102": 0.56, "Si112": 2.92, "I115": -0.6, "O116": -0.86, "H118": 0.7}, "gap_eV": {"r²SCAN+rVV10": 3.87, "HSE06-D3(BJ)": 5.01}, "dipole_e_Å": -0.49}, {"state": "saddle 2", "is": "a saddle", "energy_eV": -0.57, "lengths_Å": {"Si112–O116": 1.68, "H118–O98": 0.98, "H102–I115": 1.62, "O116–H118": 1.79, "O98–H102": 3.06, "Si112–I115": 6.05}, "angles_deg": {"H118–O116–Si112": 125, "I115–Si112–O116": 158, "O116–H118–O98": 161, "H102–O98–H118": 108, "O98–H102–I115": 125, "Si112–I115–H102": 101}, "stiff_vibrations_per_cm": [1444, 2261, 2268, 2320, 3459, 3485], "bonded_neighbours_Å": {"O98": "H118 0.98, Si74 1.62", "H102": "I115 1.62", "Si112": "H114 1.47, H113 1.47, O105 1.61, O116 1.68", "I115": "H102 1.62", "O116": "O117 1.47, Si112 1.68", "H118": "O98 0.98"}, "bader_charges_e": {"O98": -1.5, "H102": -0.01, "Si112": 2.93, "I115": 0.05, "O116": -0.85, "H118": 0.69}, "gap_eV": {"r²SCAN+rVV10": 5.58, "HSE06-D3(BJ)": 6.33}, "dipole_e_Å": -0.01}, {"state": "intermediate 4", "is": "a minimum", "energy_eV": -0.59, "lengths_Å": {"Si112–O116": 1.68, "H118–O98": 0.98, "H102–I115": 1.62, "O116–H118": 1.8, "O98–H102": 3.91, "Si112–I115": 5.89}}, {"state": "the path's end", "is": "a minimum", "energy_eV": -0.62, "lengths_Å": {"Si112–O116": 1.68, "H118–O98": 0.98, "H102–I115": 1.62, "O116–H118": 1.8, "O98–H102": 4.62, "Si112–I115": 4.38}, "stiff_vibrations_per_cm": [1442, 2233, 2265, 2269, 3473, 3500], "bonded_neighbours_Å": {"O98": "H118 0.98, Si74 1.62", "H102": "I115 1.62", "Si112": "H113 1.47, H114 1.47, O105 1.61, O116 1.68", "I115": "H102 1.62", "O116": "O117 1.47, Si112 1.68", "H118": "O98 0.98"}, "bader_charges_e": {"O98": -1.5, "H102": 0.01, "Si112": 2.93, "I115": 0.02, "O116": -0.85, "H118": 0.69}, "gap_eV": {"r²SCAN+rVV10": 5.66, "HSE06-D3(BJ)": 6.45}, "dipole_e_Å": -0.06}, {"state": "the surface after the step", "is": "a minimum", "lengths_Å": {"Si112–O116": 1.68, "H118–O98": 0.98, "O116–H118": 1.8}, "stiff_vibrations_per_cm": [1442, 2265, 2268, 3466, 3502], "bonded_neighbours_Å": {"O98": "H118 0.98, Si74 1.62", "Si112": "H113 1.47, H114 1.47, O105 1.62, O116 1.68", "O116": "O117 1.47, Si112 1.68", "H118": "O98 0.98"}, "bader_charges_e": {"O98": -1.5, "Si112": 2.93, "O116": -0.85, "H118": 0.69}, "gap_eV": {"r²SCAN+rVV10": 5.66, "HSE06-D3(BJ)": 7.11}, "band_edges_from_the_vacuum_eV": {"r²SCAN+rVV10": {"highest_filled": -7.47, "lowest_empty": -1.82}, "HSE06-D3(BJ)": {"highest_filled": -8.48, "lowest_empty": -1.37}}, "dipole_e_Å": -0.11}, {"state": "the leaving gas", "is": "a molecule of HI", "lengths_Å": {"H102–I115": 1.61}, "stiff_vibrations_per_cm": [2342], "bonded_neighbours_Å": {"H102": "I115 1.61", "I115": "H102 1.61"}, "bader_charges_e": {"H102": -0.04, "I115": 0.04}, "homo_lumo_gap_eV": {"r²SCAN+rVV10": 5.61, "HSE06-D3(BJ)": 6.2}}]}, "structures": {"about": "Positions in Å of the reacting groups and the atoms that hold them, with the vacuum along +z. The slab is periodic in its plane, so two bonded atoms may be printed a cell apart. The minima and saddles are r²SCAN+rVV10's.", "the path's start": "Si74 1.23 10.62 12.33; O98 1.34 11.23 13.83; H102 1.03 12.14 13.98; O105 4.92 11.64 14.25; Si112 4.44 11.95 15.77; H113 3.11 11.37 16.04; H114 5.47 11.49 16.71; I115 4.23 14.39 16.09; O116 2.06 6.25 15.37; O117 3.25 5.56 14.90; H118 1.78 6.71 14.55; H119 3.91 6.27 14.98", "saddle 1": "Si74 1.17 10.60 12.39; O98 1.35 11.11 13.95; H102 1.12 12.01 14.19; O105 4.94 11.52 14.15; Si112 4.75 11.22 15.74; H113 5.34 9.88 16.01; H114 5.60 12.11 16.56; I115 2.86 13.17 16.40; O116 3.09 10.32 15.72; O117 3.09 8.88 15.42; H118 2.40 10.68 15.07; H119 3.92 8.75 14.89", "saddle 2": "Si74 1.22 10.59 12.38; O98 1.27 11.22 13.87; H102 -1.55 10.93 15.03; O105 4.97 11.87 14.34; Si112 4.78 10.81 15.55; H113 5.92 9.88 15.63; H114 4.58 11.53 16.82; I115 -2.15 11.80 16.25; O116 3.39 10.00 15.09; O117 3.39 8.79 15.91; H118 1.89 10.77 14.47; H119 3.88 8.20 15.30", "the path's end": "Si74 1.22 10.61 12.38; O98 1.32 11.26 13.86; H102 -3.21 11.07 14.73; O105 4.96 11.86 14.33; Si112 4.81 10.81 15.55; H113 5.93 9.86 15.59; H114 4.66 11.54 16.82; I115 -3.84 11.99 15.91; O116 3.39 10.01 15.14; O117 3.42 8.79 15.96; H118 1.91 10.79 14.48; H119 3.89 8.21 15.33"}, "run_times": ["search for the lowest product with the learned potential PET-MAD and D3(BJ), 2 runs (117 to 119 atoms): 449 to 468 s each on 16 vCPUs (AMD EPYC).", "first guesses at the step's saddles with the learned potential PET-MAD and D3(BJ), 2 runs (117 to 119 atoms): 263 to 406 s each on 16 vCPUs (AMD EPYC, Intel Xeon).", "relaxations with a learned potential, and not DFT, 3 runs (115 to 119 atoms): 37 to 59 s each on one shared H100.", "checks of the proposed structures with the learned potential PET-MAD and D3(BJ), 3 runs (117 to 119 atoms): 39 to 252 s each on 8 vCPUs (AMD EPYC, Intel Xeon).", "search for the step's paths with the learned potential PET-MAD and D3(BJ) (119 atoms): 7,012 s on 16 vCPUs (AMD EPYC).", "searches for saddles and their ends with a learned potential, and not DFT, 3 runs (119 atoms): 50 to 392 s each on one shared H100.", "single points of a molecule or a capped cluster in HSE06-D3(BJ), ωB97M-V, r²SCAN+rVV10, in a triple-zeta basis, in PySCF, 2 runs (4 to 12 atoms): 15 to 62 s each on 8 vCPUs (AMD EPYC).", "CCSD(T) of a molecule or a capped cluster in a triple-zeta basis, with MP2 in a quadruple-zeta one, in PySCF, 2 runs (4 to 12 atoms): 10 to 163 s each on 8 vCPUs (AMD EPYC)."]}